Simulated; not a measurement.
{"formula": "Ti4Zn2CN", "space_group": "P-3m1", "property": "optical response and colour of a metal", "method": {"name": "r²SCAN", "program": "dft", "known_error": "In our tests on 21 metals, its reflectance near 633 nm missed the measured one by 4 percentage points in the median, but by 19 to 28 in copper, TiN and AuAl₂, and in an earlier test by 38 in VN."}, "notes": ["The spectrum is that of independent particles, without local fields or spin–orbit coupling. The free electrons' damping isn't calculated, but taken as 0.1 eV. The transitions between bands are smeared by 0.1 eV, and their lifetimes, which would smooth peaks and dips, are left out.", "A reflectance is a flat surface's at normal incidence, and the colour is that of its mirror reflection in daylight. They and ε are means over polarisations. The film is free-standing and has that mean ε, and the sunlight is AM1.5G. The sphere is far smaller than the wavelength, and a value for a range is a mean over photon energy. The dip is the lowest clear local minimum from 390 to 750 nm, and its place is only rough.", "The lowest plasmon is taken as the first energy at which ε₁ rises through zero with an ε₂ under 2, or under 5 if that zero is sharp. The strongest peak of energy loss can lie far higher. Over 8 eV ε₁ often grazes zero, so the plasmon can be many eV wide, and another zero could have counted. Its energy hasn't been tested against measurement."], "values": {"unscreened_plasma_energy_of_free_electrons_eV": 3.82, "least_unscreened_plasma_energy_over_polarisations_eV": 1.99, "polarisation_of_plasmon_and_onset": "across c", "lowest_plasmon_eV": 14.66, "interband_onset_eV": null, "reflectance_percent": {"450 nm": 48, "550 nm": 43, "633 nm": 46, "650 nm": 48}, "permittivity_at_633_nm": {"ε1": 1.8, "ε2": 14}, "dip_in_reflectance": {"wavelength_nm": 550, "reflectance_percent": 43}, "interband_ε2": {"0.5 eV": 29, "0.75 eV": 39, "1 eV": 29, "1.25 eV": 25, "1.5 eV": 18, "2 eV": 14, "3 eV": 13, "5 eV": 12}, "colour_CIELAB": {"L*": 73, "a*": 1, "b*": -4, "C*": 4}, "sunlight_absorbed_by_an_opaque_piece_percent": 46, "daylight_through_a_10_nm_film_percent": 30, "width_of_hyperbolic_range_eV": 0.0, "absorption_of_a_small_sphere_in_water_um2_per_um3": {"400 to 700 nm": 16, "700 to 1350 nm": 6.3}, "mean_interband_ε2_from_800_to_2500_nm": 28}, "structure": {"cell": {"a": 3.024, "c": 13.489}, "sites": [["Ti", "2d", "1/3", "2/3", 0.0857], ["Ti", "2d", "1/3", "2/3", 0.4168], ["Zn", "2d", "1/3", "2/3", 0.7473], ["C", "1a", 0, 0, 0], ["N", "1b", 0, 0, 0.5]], "relaxed_in": "r²SCAN", "starting_structure": "a calculated one from the Open Quantum Materials Database"}, "ground_state": {"method": "r²SCAN", "program": "dft", "energy_above_hull_meV_per_atom": 64, "magnetic_order": "none"}, "notes_on_the_results": {"notes": ["The free electrons' plasma energy is 3.82 eV (4.5 across c and 2.0 along c). The plasmon is given for light polarised across c, where the crystal conducts best. That polarisation's ε₁ first rises through zero at 1.50 eV, but with an ε₂ of 15 that is too damped to count as a plasmon. The lowest zero that is sharp, or has little loss, is the plasmon at 14.66 eV.", "Up to 8 eV, the mean ε₂ of the transitions between bands has local peaks of 18 at 2.5 eV and 12 at 5.1 eV. For light polarised across c, the ε₂ of the transitions between bands is already over 1 at 0.3 eV, the lowest energy that is looked at, so no onset is given. A clear window, in which it stays under 1 just above the plasmon, is looked for only where the plasmon lies under 5 eV.", "Between 0.5 and 5 eV, a small sphere of it in water absorbs with its most prominent peak at 3.77 eV, where its cross-section for each volume is 39 μm² per μm³ and ε is 1.0 + 7.2i for the polarisation that absorbs most. The sphere's plasmon needs ε₁ near −3.5 and a small ε₂.", "From 0.37 eV to 1.42 eV, ε₁ is negative for one polarisation and positive for another, and that is the widest of several such stretches. But to count as hyperbolic it has to be larger in size than ε₂ in both, and no such range is 0.05 eV wide. Within that stretch it comes nearest at 0.56 eV, where ε is −34 + 38i across c and 20 + 36i along c."]}, "run_times": {"this_property": ["r²SCAN single point with independent-particle optics (8 atoms, 784 k-points, 96 bands, k·p interpolation between the k-points): 75 s on 4 vCPUs (AMD EPYC)."]}}